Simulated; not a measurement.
{"film": "amorphous In–Zn oxide (In:Zn = 5:1)", "defect": "one added H", "method": "Plane-wave PAW DFT in VASP 6.6.1, with the potentials In_d, Ga_d_GW, Zn, O and H, at 450 eV, in a periodic amorphous cell of about 72 metal atoms, made self-consistent at the one k-point (¼, ¼, ¼). Each run begins with a rough one in PBEsol, which in a charged cell gives a BRMIX warning, as it starts from neutral atoms. Every run is a single point at a structure that r²SCAN relaxed in our DFT code, in a cell that a learned potential had quenched. A defect's structure is a minimum from a search about one site. It needn't be the lowest there, nor its charge the stable one. The cell has one defect for about 100 O, and a uniform background cancels any charge. Its O are matched to the perfect film's by the least movement, which also names any vacant site, and a distance from the defect is from the nearest of that site and its H. r²SCAN and LAK are meta-GGAs, and HSE06 is a screened hybrid. A shift is a core electron's binding energy, as XPS sees it, less its element's mean in the perfect cell. An initial-state shift has no hole, and is that of the depth of r²SCAN's 1s level, for the metals too. A shift with the hole comes from the cost in total energy of taking an electron from one atom's O 1s, In 3d, Ga 2p or Zn 2p shell and out of the cell, while the valence electrons relax, without spin, and the atoms and the other core electrons are held. That cost less the 1s level's depth is set against its mean over eight O, or two atoms of that metal, drawn at random from the perfect cell, and the difference is added to the initial-state shift. A defect's cell is aligned with the perfect one on the levels of the half of the atoms that lie furthest from the defect. The atoms described are any hydroxyl's O, the nearest metal to any H on metal and, where electrons are trapped, the nearby metal or pair of metals whose spheres gain most s electrons in r²SCAN. Beside an H, those must also match the metals that hold the electrons in our DFT code. If that leaves no O or no metal, the most changed one is added, which is that within 4 Å whose 1s level the defect moves most, up or down. In, Ga and Zn count as bonded to O within 2.65, 2.35 and 2.5 Å, and to H within 2.45, 2.2 and 2.25, and H to O within 1.3.", "film's_making": "The film is modelled by 7 cubic, periodic and stoichiometric cells of 174 atoms, with no surface and no hydrogen of their own. A learned potential cooled each from a melt, at 30 K/ps from 1,900 to 700 K, at no pressure. Most compositions were cooled more slowly, but those like this one then tend to crystallise. 1 more of this film's cells was dropped for beginning to crystallise. r²SCAN relaxed the cells to zero pressure, though a cube keeps a shear stress of about 1 GPa, and aged them: it put a vacancy (neutral, and +2) or a proton at each O, or a hydride beside each metal atom, relaxed, undid that and relaxed again, and kept any form that was over 0.04 eV lower with no O–O or metal–metal bond. A wider search can still find lower ones. A sputtered or ALD film isn't made so, and its structure may differ.", "known_errors": "An initial-state shift can have the wrong sign beside a defect: in our first 450 or so defects, r²SCAN's hole added 0.4 to 1.0 eV at a hydroxyl, and took 0.3 to 1.0 eV from a metal with trapped electrons, 0.2 ± 0.1 from a hydride's metal and 0.1 ± 0.2 from an O beside a vacancy. Beside a charged defect that was alone, with no free carriers, the shifts would be roughly 0.2 eV higher for each positive charge and lower for each negative one, which can be 100% of them, and that isn't added. The few drawn atoms leave the zero of the shifts with a hole unsure by about 0.04 eV, or 8% of a shift of 0.5 eV. In five defects' cells, a cutoff of 600 eV or four k-points moved r²SCAN's shifts by at most 0.01 eV, or 2% of their mean size. Between gases, such shifts were within about 5% of those of PySCF with all electrons, though each metal had only two or three gases. No larger cell was tried, and no second code has repeated a film.", "lab_check": "Against hydroxyls' measured O 1s shifts in eight crystalline hydroxides and oxyhydroxides, r²SCAN's were 14% (0.16 eV) off on average, mostly too small, which passes our bar of 25%. LAK's and HSE06's were 12% off. In amorphous InGaZnO₄, ZnGa₂O₄ and ZnAl₂O₄, seven separations of O 1s from a metal's line, less the same in that metal's own oxide, were 92% (0.23 eV) off in r²SCAN, which misses that bar, though the sources themselves scatter by 0.1 to 0.3 eV. The shifts of metal–metal bonds in GaSe and InSe had the right sign and were 33% too small, but are too few for a test. No shift at a vacancy or a hydride was checked.", "series": "XPS shifts: added H atoms in amorphous In–Zn oxide (In:Zn = 5:1)", "cell": {"name": "cell 4, site 76", "atoms_with_no_defect": "In60 Zn12 O102", "side_Å": 13.25, "film's_density_g/cm³": 6.63}, "charge": "−1", "hydrogen_is": "a hydroxyl", "atoms_within_4_Å_of_the_defect_or_described_below,_by_their_numbers_in_this_cell,_xyz_in_Å": "H 174: 0.00 0.00 0.00; O 173: 0.35 0.78 -0.51; O 76: -0.72 -1.25 1.05; Zn 68: 0.67 2.27 0.88; In 14: 1.57 -0.08 -2.05; O 82: 1.96 -1.66 -0.69; O 142: 0.55 1.20 2.38; In 21: -2.40 1.53 -0.25; In 8: 0.93 -2.48 1.17; O 89: -2.68 -0.50 -1.08; In 7: -1.01 -0.03 2.81; O 73: -0.75 -2.52 -1.61; In 35: -2.37 -2.24 0.04; O 78: -0.16 0.46 -3.32; In 6: -1.49 -1.04 -2.88; O 164: -2.78 0.97 1.78; In 40: -0.73 2.50 -2.34; In 28: 2.24 0.13 2.81; O 98: 3.48 0.62 1.10; O 170: 2.05 3.11 -0.14; Zn 65: 3.64 -1.20 0.39; O 105: 2.76 -1.90 2.05", "about_this_form": ["In r²SCAN this form's highest filled level lies over the conduction edge or within 0.3 eV of it, so in a larger cell the band may take its electrons.", "Its H is bonded as at charge +1, and metals nearby trap the two further electrons. Except in Ga-rich films with no In, such forms nearly always lie over their site's form at +1 in HSE06, even with the Fermi level at the conduction edge."], "atoms": [{"line": "O 1s of atom 173", "is": "a hydroxyl's O", "neighbours_(and_how_many_O_each_metal_has)": "Zn at 2.07 Å (4 O), In at 2.14 Å (5 O); H at 0.994 Å", "from_the_defect_Å": 0.99, "in_the_perfect_film": "Zn at 2.00 Å (4 O), In at 2.07 Å (5 O), In at 2.10 Å (5 O)", "moved_from_there_Å": 1.2, "initial-state_shift_in_r²SCAN_eV": 0.41, "of_which_the_change_from_the_perfect_film_eV": 0.12, "shift_with_the_hole_eV": {"r²SCAN": 0.88, "LAK": 0.97, "HSE06": 0.8}}, {"line": "In 3d of atom 21", "is": "a metal with a share of the trapped electrons", "neighbours": "O at 2.14, 2.21, 2.22 and 2.32 Å; nearest metal In at 2.85 Å", "from_the_defect_Å": 2.85, "in_the_perfect_film": "O at 2.07, 2.08, 2.14, 2.14 and 2.29 Å; nearest metal In at 3.19 Å", "moved_from_there_Å": 0.28, "s_electrons_gained_in_r²SCAN": 0.13, "initial-state_shift_in_r²SCAN_eV": 0.52, "of_which_the_change_from_the_perfect_film_eV": 0.25, "shift_with_the_hole_eV": {"r²SCAN": -0.25, "LAK": -0.29, "HSE06": -0.32}}, {"line": "In 3d of atom 40", "is": "a metal with a share of the trapped electrons", "neighbours": "O at 2.13, 2.13, 2.23 and 2.33 Å; nearest metal In at 2.85 Å", "from_the_defect_Å": 3.5, "in_the_perfect_film": "O at 2.07, 2.08, 2.10, 2.16 and 2.37 Å; nearest metal In at 3.26 Å", "moved_from_there_Å": 0.32, "s_electrons_gained_in_r²SCAN": 0.09, "initial-state_shift_in_r²SCAN_eV": 0.45, "of_which_the_change_from_the_perfect_film_eV": 0.2, "shift_with_the_hole_eV": {"r²SCAN": -0.29, "LAK": -0.34, "HSE06": -0.36}}], "other_atoms_within_4_Å": {"columns": "the atom (and its neighbours), its distance from the defect in Å, its initial-state shift in r²SCAN, and the change in that from the perfect film, in eV", "rows": ["O 76 (In3) 1.79 -0.14 0.38", "Zn 68 (4 O) 2.52 -0.16 0.29", "In 14 (5 O, was 4 O) 2.58 0.14 -0.51", "O 82 (In3Zn) 2.65 0.00 -0.35", "O 142 (In2Zn) 2.72 -0.70 -0.01", "In 8 (5 O) 2.90 0.15 0.09", "O 89 (In4) 2.93 0.44 -0.05", "In 7 (6 O) 2.99 -0.46 0.09", "O 73 (In4) 3.08 0.28 -0.01", "In 35 (6 O) 3.26 0.16 0.20", "O 78 (In4) 3.35 0.51 -0.26", "In 6 (5 O) 3.41 0.33 -0.10", "O 164 (In4) 3.44 0.45 -0.02", "In 28 (5 O) 3.60 -0.28 0.03", "O 98 (In2Zn) 3.70 -0.51 -0.03", "O 170 (In2Zn2) 3.73 -0.27 -0.02", "Zn 65 (4 O) 3.85 -0.35 -0.06", "O 105 (In3Zn) 3.93 0.62 0.03"]}, "initial-state_shifts_in_r²SCAN_of_the_cell's_101_O_other_than_a_hydroxyl's": {"mean_change_from_the_perfect_film_of_the_10_within_4_Å_eV": -0.03, "greatest_eV": {"here": 0.83, "at_the_same_sites_in_the_perfect_film": 0.88}, "number_over_+0.8_eV": {"here": 1, "at_the_same_sites_in_the_perfect_film": 1}}, "rough_addition_to_the_shifts_beside_the_defect_if_it_were_alone,_with_no_background_or_free_carriers,_as_a_point_charge_in_the_film's_calculated_static_permittivity_eV": -0.17, "mean_seconds_for_one_hole_on_16_vCPUs,_with_the_last_two_starting_from_r²SCAN's_orbitals": {"the start in PBEsol": 250, "r²SCAN": 363, "LAK": 564, "HSE06": 2580}, "run_times": ["r²SCAN ground state, with core levels and field gradients, in VASP, 2 runs (174 to 175 atoms): 469 to 573 s each on 16 vCPUs (AMD EPYC, Intel Xeon).", "single points with a core hole in r²SCAN, then LAK, then HSE06, in VASP, 3 runs (175 atoms): 3,177 to 4,496 s each on 16 vCPUs (AMD EPYC, Intel Xeon).", "LAK ground state, with core levels and field gradients, in VASP (175 atoms): 761 s on 16 vCPUs (AMD EPYC).", "HSE06 ground state, with core levels and field gradients, in VASP (175 atoms): 3,442 s on 16 vCPUs (Intel Xeon)."]}